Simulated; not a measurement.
{"formula": "V2RhPd2Pt", "space_group": "Pmc2_1", "property": "altermagnetism and spin splitting", "method": {"name": "r²SCAN", "program": "dft", "known_error": "Its classing of a given order agreed with a second analysis for all 137 antiferromagnets in our tests, so it is as sure as the calculated order and structure."}, "notes": ["The values leave out spin–orbit coupling.", "The remaining notes are on the crystal's structure and ground state.", "r²SCAN can give a metal moments that are too large, or that the real one lacks, and can choose the wrong order.", "r²SCAN's large moments on V made several metals' volumes over 5% too large in our tests."], "caution": "The crystal's structure or ground state is in some doubt; see the notes after the results.", "values": {"is_altermagnet": false, "largest_spin_moment_within_a_sphere_μB": 1.64, "best_other_order_less_best_altermagnet_meV_per_magnetic_atom": -7.1}, "structure": {"cell": {"a": 3.86, "b": 8.188, "c": 5.443}, "sites": [["V", "2a", 0, 0.1661, 0], ["V", "2b", 0.5, 0.3482, 0.275], ["Rh", "2a", 0, 0.4845, 0.0274], ["Pd", "2a", 0, 0.1706, 0.5001], ["Pd", "2b", 0.5, 0.0107, 0.2477], ["Pt", "2b", 0.5, 0.3314, 0.7717]], "relaxed_in": "r²SCAN", "starting_structure": "a calculated one from the Alexandria database"}, "ground_state": {"method": "r²SCAN", "program": "dft", "energy_above_hull_meV_per_atom": 51, "magnetic_order": "antiferromagnetic"}, "notes_on_the_results": {"notes": ["In the calculated order, spins are opposed in half of the V1–V2 pairs at 2.86 Å and in all of the V2–V2 pairs at 3.69 Å. An element's sites are numbered as they come in the structure. The real crystal's pattern can be another.", "It isn't an altermagnet, since a translation takes one spin's atoms to the other's, which makes the two spins' bands the same at every k-point. Of the orders that were searched, the best altermagnet lies 7.1 meV per V higher. That compares the best order of each sort on the structure and k-points of the search's rougher runs, and so leaves out what each gains by relaxing.", "The remaining notes are on the crystal's structure and ground state.", "In its magnetic order, a distortion shifts atoms by up to 0.01 Å, which is averaged out in the structure that is given."]}}